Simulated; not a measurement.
{"formula": "W3MnIr4", "space_group": "I4/mmm", "property": "plasma frequency and Fermi velocity", "method": {"name": "r²SCAN", "program": "The DFT code and BoltzTraP2 26.3.1", "known_error": "In our tests on 28 metals, its plasma frequencies missed the measured ones by 13% in the median and were mostly too high, most of all in the magnets Fe and FeSn, at 1.7 and 2.6 times the measured."}, "notes": ["BoltzTraP2 interpolated the bands from 2621 irreducible k-points. The sums over the Fermi surface are at 300 K, without spin–orbit coupling. The plasma frequency is Drude's, unscreened. All electrons are taken to have one mean free path λ, which isn't calculated. Correlations that make electrons heavier are left out.", "These are the figures of the magnetic order that is given, and can change much with that order.", "The remaining notes are on the crystal's structure and ground state.", "r²SCAN can give a metal moments that are too large, or that the real one lacks, and can choose the wrong order."], "structure": {"cell": {"a": 3.909, "c": 15.265}, "sites": [["W", "2a", 0, 0, 0], ["W", "4e", 0, 0, 0.2541], ["Mn", "2b", 0, 0, 0.5], ["Ir", "8g", 0, 0.5, 0.1231]], "relaxed_in": "r²SCAN", "starting_structure": "a calculated one from the Alexandria database"}, "values": {"plasma_frequency_eV": 4.26, "rms_fermi_velocity_1e5_m_per_s": 4.64, "resistivity_times_mean_free_path_1e-16_ohm_m2": 14.5, "lowest_plasma_frequency_eV": 3.3, "highest_plasma_frequency_eV": 4.66, "resistivity_times_mean_free_path_along_best_axis_1e-16_ohm_m2": 12.2, "resistivity_times_mean_free_path_along_worst_axis_1e-16_ohm_m2": 23.0}, "ground_state": {"method": "r²SCAN", "program": "dft", "energy_above_hull_meV_per_atom": 55, "magnetic_order": "antiferromagnetic"}, "notes_on_the_results": {"notes": ["The plasma frequency is 4.66 eV in the ab plane and 3.30 along c, with a root mean square of 4.26. On their own k-mesh, these sums have 0.47 states per eV and atom at the Fermi level.", "The resistivity times λ is 12.2 × 10⁻¹⁶ Ω m² in the ab plane and 23.0 along c, with a harmonic mean of 14.5."]}, "run_times": {"this_property": ["r²SCAN single point with band energies, 17 runs (16 atoms, 400 k-points, spin-polarised): from 38 s (bands at 62 k-points) to 90 s (bands at 320 k-points) on 16 vCPUs (AMD EPYC), summing to 21 min.", "BoltzTraP2, band interpolation and Boltzmann transport, 5 runs (16 atoms, 20 bands): from 5 s (62 irreducible k-points) to 44 s (2,621 irreducible k-points) on 4 vCPUs (Intel Xeon), summing to 78 s.", "Together these used 5.6 vCPU-hours."]}}